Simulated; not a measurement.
{"formula": "TiV5Ir2", "space_group": "P-4m2", "property": "plasma frequency and Fermi velocity", "method": {"name": "r²SCAN", "program": "The DFT code and BoltzTraP2 26.3.1", "known_error": "In our tests on 28 metals, its plasma frequencies missed the measured ones by 13% in the median and were mostly too high, most of all in the magnets Fe and FeSn, at 1.7 and 2.6 times the measured."}, "notes": ["BoltzTraP2 interpolated the bands from 180 irreducible k-points. The sums over the Fermi surface are at 300 K, without spin–orbit coupling. The plasma frequency is Drude's, unscreened. All electrons are taken to have one mean free path λ, which isn't calculated. Correlations that make electrons heavier are left out."], "structure": {"cell": {"a": 4.788, "c": 4.802}, "sites": [["Ti", "1a", 0, 0, 0], ["V", "1d", 0, 0, 0.5], ["V", "4k", 0.2515, 0.5, 0.2485], ["Ir", "2g", 0, 0.5, 0.7458]], "relaxed_in": "r²SCAN", "starting_structure": "a calculated one from the Open Quantum Materials Database"}, "values": {"plasma_frequency_eV": 3.79, "rms_fermi_velocity_1e5_m_per_s": 3.65, "resistivity_times_mean_free_path_1e-16_ohm_m2": 13.3, "lowest_plasma_frequency_eV": 3.68, "highest_plasma_frequency_eV": 4.02, "resistivity_times_mean_free_path_along_best_axis_1e-16_ohm_m2": 11.9, "resistivity_times_mean_free_path_along_worst_axis_1e-16_ohm_m2": 14.1}, "ground_state": {"method": "r²SCAN", "program": "dft", "energy_above_hull_meV_per_atom": 20, "magnetic_order": "none"}, "notes_on_the_results": {"notes": ["The plasma frequency is 3.68 eV in the ab plane and 4.02 along c, with a root mean square of 3.79. On their own k-mesh, these sums have 0.57 states per eV and atom at the Fermi level.", "The resistivity times λ is 14.1 × 10⁻¹⁶ Ω m² in the ab plane and 11.9 along c, with a harmonic mean of 13.3."]}, "run_times": {"this_property": ["r²SCAN single point with band energies, 2 runs (8 atoms, 392 k-points): 18 s (bands at 75 k-points) and 30 s (bands at 180 k-points) on 4 vCPUs (AMD EPYC).", "r²SCAN single point with band energies (8 atoms, 392 k-points, bands at 320 k-points): 21 s on 16 vCPUs (AMD EPYC).", "BoltzTraP2, band interpolation and Boltzmann transport, 2 runs (8 atoms, 6 bands): 3 s (75 irreducible k-points) and 4 s (180 irreducible k-points) on 4 vCPUs (AMD EPYC).", "Together these used 9.3 vCPU-minutes."]}}